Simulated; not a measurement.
{"step": "Rh(PF3)* → Rh* + PF3*", "covered_by": "Al*, 12 in the cell, or 11.9 a nm²", "face": "RhAl(110)", "about": "Part of a network of reactions for the thermal atomic layer deposition of RhAl on itself. The slab was cut from the crystal at rev-vdW-DF2's lattice (a = 2.990 Å), and is 6.4 Å thick, with its lowest 50% of atoms held and Al and Rh outermost. In rev-vdW-DF2 it had the lowest surface energy of 8 endings of 5 low-index faces that aren't polar, each in its smallest cell, at chemical potentials midway between those of the film's equilibria with its two neighbouring solids. In rev-vdW-DF2's tests of this slab with Cl, CO and an adatom, a finer k-mesh than the energies' moved an energy of adsorption by up to 0.04 eV (2.3%), a wider cell (where the site was the same) by 0.009 eV (0.5%), and more held layers by 0.06 eV (3.7%), where the percentages are of those energies' mean size.", "method": "Plane-wave PAW DFT in our DFT code. rev-vdW-DF2 made the structures and vibrations, from starts that learned potentials proposed, and r²SCAN+rVV10, optB88-vdW and RPBE are single points on those structures. optB88-vdW is close kin to rev-vdW-DF2, so their agreement shows little. RPBE has no dispersion, so it binds large fragments too weakly, to the slab and to each other. A star marks what is adsorbed. Energies are electronic, with no zero-point energy unless they say so. PET-MAD ran with D3 dispersion. The slab is Al32Rh32, with its lowest 32 atoms held, in a cell of 1.01 nm² by 27.5 Å, with a dipole correction. Its k-mesh is 2×2 shifted for structures and 3×3 for energies, which are extrapolated from a Gaussian smearing of 0.2 eV. Each energy had a search for lower electronic states. rev-vdW-DF2's also tested for a magnet, and the other methods have spin only where it found one. In a bond or a structure the slab's atoms are marked (s) and the layer's (l), and z is from the slab's highest atom under the layer alone. Atoms count as bonded within 1.22 times the sum of their covalent radii plus 0.1 Å, and hollows of different stacking aren't told apart. Wavenumbers are with the slab held still, so by the reduced mass the stretch of a bond to one of its atoms is too low, by up to about half where that atom is much the lighter. The layer is held still too, so the stretch of a heavy atom's bond to one of its light atoms can be several times too low. The layer serves as the surface. Its atoms stay near their places in the lowest arrangement found in which all touch the slab, and none of the slab's moves by over about 1.8 Å. Each energy is taken against that layer alone. Whatever the equation names is added to the whole layer. Whether such a layer would form, or last at a process's temperature, isn't tested here. Each reactant and product is at its lowest found, in a cell of its own with the whole layer.", "the_layer_alone_in_rev-vdW-DF2": {"copies_by_their_bonds": {"Al to 2 Al and 2 Rh": 8, "Al to 2 Al": 4}, "contacts_of_bonding_length_between_copies": {"Al–Al": 20}}, "search": "The learned potential PET-MAD began 18 scans and 40 guesses with the bonds half made, and refined the lowest. DFT tried 3 of its lowest paths, and a lower one may exist. Moves between sites are taken to be faster than the step.", "known_errors": ["Against 15 barriers of small molecules on Ru, Rh, Ir and NiAl, derived from measurements (three are those of functionals that match molecular beams, one of them RPBE), the mean absolute error was 0.41 eV (46% of the mean size) in rev-vdW-DF2, 0.50 (55%) in r²SCAN+rVV10, 0.35 (39%) in optB88-vdW and 0.16 (18%) in RPBE. On average rev-vdW-DF2 put the 7 from the gas 0.56 eV (77%) too low, the 5 splittings on the surface 0.29 eV (31%) too low and the 3 recombinations 0.28 eV (22%) too high. In rev-vdW-DF2, 29 differences between them of over 0.2 eV (0.87 on average) were 58% off, and 86% had the right sign. So rev-vdW-DF2 missed our pass mark (0.2 eV and 25%, with differences under 50% off and 85% right in sign). RPBE met it. Trends between faces are barely tested. No measured case had a halogen, a precursor or a large ligand, or was on Mo or a silicide.", "In all 26 whole reactions that were checked against tabulated enthalpies (of metal halides, carbonyls and RuO₄), all four methods put the way from the gaseous precursor to the film too far uphill, by a mean 1.6 to 1.9 eV a molecule (47% to 57% of the mean size). Their spread doesn't show this error, and how it's shared among the steps is unknown.", "That check is of clean faces. Among spectators only two values were checked, water's binding among O on Ru and CO's barrier to burning among O on Rh (with 0.44 of a layer, against the measured 0.5), and the mean absolute error was 0.18 eV (20% of the mean size) in rev-vdW-DF2, 0.33 (37%) in r²SCAN+rVV10, 0.18 (21%) in optB88-vdW and 0.27 (30%) in RPBE. These are too few for a pass.", "A lower arrangement may exist. A fragment that is no step's reactant has seldom had such a start.", "Of 161 random states and tops on covered faces, a search twice as long from another seed found one lower by over 0.1 eV for 29 (18%), by 1.12 eV at most, and only a higher one for 25. It found one for 1 of the 2 that had none.", "In 14 random cases with no spin in the narrower cells, VASP's r²SCAN+rVV10 gave the saddles' heights over their two ends within 0.008 eV of this program's on average (1.0% of their mean size), and 0.04 eV at worst."], "outcome": "The top is a saddle that was converged on DFT's forces, with a negative curvature along its mode. DFT relaxations from its two sides gave the structures before and after it. Those could stop at 0.05 eV/Å, so either may be a shelf and no true minimum.", "top_above_the_reactants_eV": {"covered": {"rev-vdW-DF2": 0.69, "r²SCAN+rVV10": 0.93, "optB88-vdW": 0.63, "RPBE": 0.62, "range": "0.31 eV, 43% of their mean size (0.30 eV without RPBE)"}, "clean": {"rev-vdW-DF2": 1.03, "r²SCAN+rVV10": 0.97, "optB88-vdW": 1.04, "RPBE": 1.08}}, "top_above_the_products_eV": {"covered": {"rev-vdW-DF2": 0.22, "r²SCAN+rVV10": 0.42, "optB88-vdW": 0.19, "RPBE": 0.12, "range": "0.30 eV, 126% of their mean size (0.23 eV without RPBE)"}, "clean": {"rev-vdW-DF2": 0.98, "r²SCAN+rVV10": 0.98, "optB88-vdW": 0.97, "RPBE": 1.01}}, "reaction_energy_eV": {"covered": {"rev-vdW-DF2": 0.47, "r²SCAN+rVV10": 0.5, "optB88-vdW": 0.44, "RPBE": 0.5, "range": "0.06 eV, 13% of their mean size (0.06 eV without RPBE)", "signs": "agree"}, "clean": {"rev-vdW-DF2": 0.05, "r²SCAN+rVV10": -0.01, "optB88-vdW": 0.07, "RPBE": 0.07}}, "rise_of_the_top_from_the_clean_face_eV": {"rev-vdW-DF2": -2.51, "r²SCAN+rVV10": -2.45, "optB88-vdW": -2.43, "RPBE": -2.61, "range": "0.18 eV, 7% of their mean size (0.08 eV without RPBE)", "signs": "agree"}, "rates": {"about": "By transition-state theory, at kT/h over the highest in free energy of the top and the two sides, with no tunnelling, diffusion or count of equivalent paths. Where two fragments meet, a constant is per site, and is to be multiplied by both coverages. The adsorbate's atoms vibrate harmonically on a rigid slab, with imaginary modes and those under 50 cm⁻¹ raised to that, which understates the entropy of what is loosely bound. They leave out the layer's own vibrations and the entropy of its arrangements.", "°C": [200, 300, 400], "forward": {"rev-vdW-DF2_zero_point_change_to_the_top_eV": -0.04, "rev-vdW-DF2_prefactor_over_the_top_at_300_°C_per_s": "1.9e+13", "log10_rate_constant_per_s": {"rev-vdW-DF2": [6.2, 7.5, 8.4], "r²SCAN+rVV10": [3.8, 5.5, 6.7], "optB88-vdW": [7.0, 8.1, 8.9], "RPBE": [7.1, 8.2, 9.0], "range": [3.3, 2.7, 2.3], "range_without_RPBE": [3.2, 2.6, 2.2]}}, "backward": {"rev-vdW-DF2_zero_point_change_to_the_top_eV": -0.03, "rev-vdW-DF2_prefactor_over_the_top_at_300_°C_per_s": "1.8e+13", "log10_rate_constant_per_s": {"rev-vdW-DF2": [11.2, 11.6, 11.8], "r²SCAN+rVV10": [9.0, 9.8, 10.3], "optB88-vdW": [11.5, 11.8, 12.1], "RPBE": [12.2, 12.4, 12.6], "range": [3.2, 2.6, 2.3], "range_without_RPBE": [2.5, 2.0, 1.8]}}}, "in_rev-vdW-DF2": {"apart": {"Rh(PF3)*": "Rh to 8 Al", "Rh*": "Rh to 8 Al and 2 Rh", "PF3*": "P to 1 Al"}, "along_the_path": {"before": {"eV_against_the_top_on_the_structures_mesh": -0.73, "parting_Rh1–P3_Å": 2.18, "bonded": "Rh to 8 Al"}, "top": {"eV_against_the_top_on_the_structures_mesh": 0.0, "parting_Rh1–P3_Å": 3.0, "bonded": "Rh to 8 Al and 2 Rh"}, "after": {"eV_against_the_top_on_the_structures_mesh": -0.09, "parting_Rh1–P3_Å": 3.84, "bonded": "Rh to 8 Al and 2 Rh"}}, "at_the_top": {"bonds_to_the_slab_Å": {"Rh1–Al(s)": [2.57, 2.63], "Rh1–Al(l)": [2.6, 2.61, 2.64, 2.65, 2.89, 3.06], "Rh1–Rh(s)": [3.04, 3.04]}, "own_bonds_Å": {"F2–P3": 1.6, "P3–F4": 1.6, "P3–F5": 1.6}, "bader_charge_e": -1.98, "bader_charges_e": {"Rh1": -1.89, "F2": -0.81, "P3": 2.3, "F4": -0.8, "F5": -0.79}, "work_function_eV": {"the_layer_alone": 4.58, "with_it": 4.76}, "wavenumbers_cm-1": "79i 25 28 33 67 84 92 114 129 315 319 442 759 766 781", "structure_Å": "Rh1 0.00 0.00 2.10; F2 -0.94 -1.37 5.45; P3 0.11 -0.21 5.09; F4 1.43 -1.04 5.42; F5 0.01 0.56 6.49; Al(s) 0.89 1.27 -0.02; Al(s) -0.83 -1.17 -0.03; Rh(s) -1.71 1.29 -0.06; Rh(s) 1.78 -1.18 -0.06; Al(l) 1.74 2.47 2.53; Al(l) 2.64 -0.02 2.03; Al(l) -2.61 0.12 2.02; Al(l) -1.66 -2.33 2.57; Al(l) -0.90 2.49 2.03; Al(l) 0.97 -2.41 2.02"}}, "run_times": ["a search for a fragment's layers with the learned potential PET-MAD (84 atoms): 952 s on 16 vCPUs (AMD EPYC).", "anneals by molecular dynamics, and relaxations with a learned potential, and not DFT (76 atoms): 121 s on one shared H100.", "relaxations with a learned potential, and not DFT (76 atoms): 1 s on one shared H100.", "rev-vdW-DF2 relaxation of a slab in our DFT code, 4 runs (76 atoms): 30 to 59 s each on 16 vCPUs (AMD EPYC).", "rev-vdW-DF2 single point on a slab in our DFT code, with a search for lower electronic states, 4 runs (76 to 81 atoms): 19 to 214 s each on 16 vCPUs (AMD EPYC).", "a search for a fragment's poses with the learned potential PET-MAD (81 atoms): 508 s on 16 vCPUs (AMD EPYC).", "a search for a step's saddles with the learned potential PET-MAD (81 atoms): 1,794 s on 16 vCPUs (Intel Xeon).", "rev-vdW-DF2 search for a saddle and its ends in our DFT code, with the learned potential PET-MAD choosing the steps (81 atoms): 644 s on 16 vCPUs (AMD EPYC).", "r²SCAN+rVV10 single point on a slab in our DFT code, with a search for lower electronic states, 2 runs (76 to 81 atoms): 290 to 611 s each on 16 vCPUs (Intel Xeon).", "optB88-vdW single point on a slab in our DFT code, with a search for lower electronic states, 2 runs (76 to 81 atoms): 75 to 207 s each on 16 vCPUs (Intel Xeon).", "RPBE single point on a slab in our DFT code, with a search for lower electronic states, 2 runs (76 to 81 atoms): 27 to 63 s each on 16 vCPUs (AMD EPYC, Intel Xeon).", "rev-vdW-DF2 force constants of an adsorbate by finite differences in our DFT code (81 atoms): 678 s on 16 vCPUs (Intel Xeon)."]}